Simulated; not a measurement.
{"formula": "Cd2Fe2O7", "space_group": "Fd-3m", "property": "band gap", "method": {"name": "HSE06, without phonons or spin–orbit coupling", "program": "dft", "known_error": "In our tests on 44 magnetic insulators of 3d metals, HSE06 missed the measured gap, mostly an edge of absorption, by 0.7 eV on average, and was usually too wide."}, "notes": ["HSE06 can hold up moments and open a false gap in a compound that is really a metal, as many with one d electron or a mixed valence are.", "The remaining notes are on the crystal's structure and ground state.", "r²SCAN+U can choose the wrong magnetic order, or give one to a crystal that really has none."], "values": {"band_gap_eV": 0.87, "gap_type": "direct", "valence_top_at": "L", "conduction_bottom_at": "L", "least_direct_gap_eV": 0.87, "sizes_of_the_largest_moments_within_atomic_spheres_μB": {"Fe": 2.81}}, "structure": {"origin_choice": 2, "cell": {"a": 9.84}, "sites": [["Cd", "16c", 0, 0, 0], ["Fe", "16d", 0.5, 0.5, 0.5], ["O", "8a", 0.125, 0.125, 0.125], ["O", "48f", 0.4315, 0.125, 0.125]], "relaxed_in": "r²SCAN+U (U = 2.5 eV on Fe)", "starting_structure": "a guess, made by putting other elements into another crystal's structure, and relaxing or resizing it with learned potentials"}, "ground_state": {"method": "r²SCAN+U", "program": "dft", "energy_above_hull_meV_per_atom": 126, "band_gap_eV": 0.17, "magnetic_order": "ferromagnetic"}, "notes_on_the_results": {"notes": ["Both edges belong to the majority spin.", "The conduction bands are as low at Γ, to within 0.01 eV."]}, "run_times": {"this_property": ["HSE06 single point with band energies, 3 runs (22 atoms, 3×3×3 k-mesh, spin-polarised): from 60 s (bands at 3 k-points) to 77 s (bands at 5 k-points) on 16 vCPUs (Intel Xeon), summing to 3.3 min.", "PBEsol+U single point, 6 runs (22 atoms, 16 k-points, spin-polarised): 9 to 28 s each on 4 vCPUs (Intel Xeon), summing to 2.0 min.", "PBEsol+U search for the lowest filling of the orbitals (22 atoms, 16 k-points, spin-polarised, light settings): 2.1 min on 4 vCPUs (Intel Xeon).", "Together these used 69 vCPU-minutes."]}}